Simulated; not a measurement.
{"property": "hyperfine couplings of a paramagnetic defect, as ESR and ENDOR would see them", "host": "β-Si₃N₄", "formula": "Si3N4", "defect": "Ag on a site of Si", "symbol": "Ag_Si", "charge": 1, "spin_S": "2", "method": "Every coupling is calculated by DFT, and not measured, in the plane-wave PAW program VASP 6.6.1 (a patched build), with the tensors as in Szász, Hornos, Marsman and Gali (Phys. Rev. B 88, 075202). Each is under its method's name: the screened hybrid HSE06; DD-PBE0, an unscreened hybrid with a share of 1/ε∞ = 0.248 of exact exchange (with ε∞ from r²SCAN in our DFT code); the meta-GGA r²SCAN; or the GGA PBEsol. With less exact exchange a trapped carrier tends to spread further. The cell has 168 sites, on r²SCAN's lattice from our DFT code, with the Γ point alone, a cutoff of 400 eV and the PAW files Ag_sv_GW, N and Si_GW. The starting structure and the spin came from an earlier search over sites, shapes and spins, in r²SCAN and HSE06 in our DFT code. HSE06 relaxed it at that spin, aiming at forces under 0.05 eV/Å. Each method was then made self-consistent at that one structure and spin, from HSE06's orbitals. The contact term includes VASP's perturbative term for the core's polarisation at Ag and N, which VASP finds with a GGA's potential in every method. It leaves out the frozen core's polarisation at Si. No zero-field splitting is given, since this method can't give one for spins on heavier atoms or on separate anions. The calculation is scalar-relativistic, with no spin–orbit coupling, and so has no g shift and no orbital term. It has no vibrations either. Nuclear spins, moments and abundances are from EasySpin's table, after Stone (IAEA INDC(NDS)-0658 and 0650).", "lab_check": "For transition-metal guests' own nuclei, the method missed its check against 28 measured couplings: HSE06's median error in a coupling's size was 39%, with 8 within 30%. DD-PBE0's was 39%, r²SCAN's 51% and PBEsol's 48%. Even the 16 d³ and d⁵ ions of V to Fe, which have little orbital moment, were all too small in size in HSE06, by 30 to 57%. The 5 d⁷ and d⁸ ions of Co, Ni and Cu, whose orbital term is left out, were all too large, by 15 to 216%. For nuclei other than transition-metal guests' own, the method passed its check against 73 measured couplings of 45 centres: HSE06's median error in a coupling's size was 7%, with 65 within 30%. DD-PBE0's was 7%, r²SCAN's 10% and PBEsol's 19%. HSE06's median error in 16 measured quadrupole couplings' sizes was 8%, and 58 of 71 centres had the point group of their source's model. Signs weren't checked, and many of the measured values were read from abstracts or from others' tables. Another 8 measured centres have no finished calculation.", "known_error": "In tests in HSE06 on a few centres, the largest coupling of the atom with the most spin changed by up to 7% in a cell twice as large (5 centres, in SiC, AlN, Si₃N₄ and HfO₂), by up to 3% with a higher cutoff and finer grids (9 centres), and by under 1% when relaxed further (10). In the first two of those tests, weaker couplings changed by up to 11% and 6%. All of those were at the Γ point. For five more centres in smaller cells of InGaZnO₄, In₂O₃ and ZnO, three of them at a mean-value point, the higher cutoff and finer grids changed none by over 4%. In narrower gaps the spin reaches further, and the errors are larger: for Se⁺ in Si, in PBEsol, 512 sites on a mesh changed the nearest Si's coupling by about 20%, and a weaker one by over a factor of two. Each PAW file was tested on a few small radicals or free ions, against all-electron X2C in PySCF in the same functional, with the coupling's operator by our own code. Each isotope below has VASP's error in a for the worst test with s-like spin, and for the worst with pure p or d spin, whose a comes from polarisation alone, where there was such a test. Those errors are percentages of the all-electron HSE06 value, and a positive one lies on the side away from zero. With p or d spin, much of r²SCAN's and PBEsol's difference from HSE06 in a is this error in the core's treatment, so b and the atoms' spins compare the functionals more fairly. The field gradients weren't tested in that way. Quadrupole couplings of B, Zn, Ga, Ge and In may be somewhat off. Searching 47 defects again, with three times the random moves, found a state that was over 0.1 eV lower at 5 of their 154 stable charges (3%), all in oxides.", "definitions": "Couplings are for H = S·A·I, with the state's whole spin S, and include the sign of the isotope's magnetic moment. The isotropic part a is the contact term. The axial part b is half of the dipolar principal value of largest size, so an axial tensor has a + 2b along its axis and a − b across it. At g = 2, 28.0 MHz splits a line by 1 mT. Vzz is the electric field gradient's principal value of largest size, and η is |Vxx − Vyy|/|Vzz|. In the methods other than HSE06, b and Vzz are from the principal values whose axes lie nearest to HSE06's. An atom's spin is the net spin, in electrons, of all the space that is nearer to it than to any other atom, so a vacancy's is shared among its neighbours. The parts by angular momentum are those within its PAW sphere, which misses much of a diffuse orbital and can take in some of a neighbour's. Places are in Å from the defect's middle. They and the axes are in the Cartesian frame of the primitive cell below. A small v is a vacancy.", "notes": ["Another state, with S = 1, was relaxed too, and in HSE06 lies 0.05 eV above this one, which is too close to tell which is the ground state.", "Spin lies in the d shell of Ag. Except in high-spin d⁵ and octahedral d³, the missing orbital term can change its couplings by up to a factor of three, or even their sign."], "structure_in_HSE06": {"in_words": "One Ag lies on a 4-fold site of Si, with 4 N at 2.02 to 2.05 Å.", "atoms_as_element_x_y_z_spin": ["Ag 0.00 0.00 0.00 0.62", "N -0.84 -0.60 1.73 0.57", "N -0.84 -0.60 -1.74 0.57", "N 0.31 2.01 -0.01 0.93", "N 1.96 -0.60 0.00 0.55"]}, "spin_on_all_atoms_by_element": {"HSE06": {"Ag": 0.62, "N": 3.34, "Si": 0.04}, "DD-PBE0": {"Ag": 0.62, "N": 3.33, "Si": 0.04}, "r²SCAN": {"Ag": 0.66, "N": 3.32, "Si": 0.03}, "PBEsol": {"Ag": 0.66, "N": 3.25, "Si": 0.1}}, "isotopes": {"¹⁰⁷Ag": {"I": "1/2", "γ/2π_MHz/T": -1.731, "natural_abundance_percent": 51.839, "tests_on_radicals": {"with pure d spin": {"all_electron_a_in_HSE06_MHz": 108, "VASP's_error_percent": {"HSE06": 2}}, "with s-like spin": {"all_electron_a_in_HSE06_MHz": -1759, "VASP's_error_percent": {"HSE06": 1, "r²SCAN": 1, "PBEsol": 0}}, "VASP's_error_in_b_in_HSE06_percent": 1}}, "¹⁴N": {"I": "1", "γ/2π_MHz/T": 3.078, "Q_barn": 0.02044, "natural_abundance_percent": 99.632, "tests_on_radicals": {"with s-like spin": {"all_electron_a_in_HSE06_MHz": 127, "VASP's_error_percent": {"HSE06": 2, "r²SCAN": 13, "PBEsol": 5}}, "with pure p spin": {"all_electron_a_in_HSE06_MHz": 26.2, "VASP's_error_percent": {"HSE06": 6, "r²SCAN": 67, "PBEsol": 22}}, "VASP's_error_in_b_in_HSE06_percent": 3}}, "²⁹Si": {"I": "1/2", "γ/2π_MHz/T": -8.465, "natural_abundance_percent": 4.6832, "tests_on_radicals": {"with s-like spin": {"all_electron_a_in_HSE06_MHz": -416, "VASP's_error_percent": {"HSE06": 1, "r²SCAN": -5, "PBEsol": 2}}, "with pure p spin": {"all_electron_a_in_HSE06_MHz": -145, "VASP's_error_percent": {"HSE06": 3, "r²SCAN": -15, "PBEsol": 8}}, "VASP's_error_in_b_in_HSE06_percent": -1}}}, "about_the_shells": "No symmetry was imposed on the runs. The approximate point group has those of the crystal's operations that keep the nearby atoms within 0.07 Å (0.2 Å in a flexible network, if its bonds match), and the main spins and their couplings within 15%, in HSE06 or on a mesh if one was run. Spins and tensors are averaged over it, since the supercell and its k-point often have less symmetry than the defect. Where they split like nuclei by more than that, the group found is too low. A shell is the nuclei of one element that lie about as far from the defect's middle and whose principal values match within about 5% of the largest, by symmetry or by chance. Its values are their mean, and its place, neighbours and axis are those of one of them. Only the defect's own atoms, those with the most spin and the most strongly coupled are given, and none that lies nearly as close to the defect's image in the next cell. The values are for one frozen structure, whose spin can be gathered on fewer atoms than ESR finds. A real centre that hops or tunnels between like distortions shows their average, and one on another of the host's sites may differ.", "approximate_point_group": "Cs", "shells": [{"nucleus": "¹⁰⁷Ag", "count": 1, "role": "the defect's own", "place_Å": "0.00 0.00 0.00", "from_the_nearest_atom_with_the_most_spin_Å": 2.03, "neighbours": "4 N at 2.02 to 2.05 Å", "spin_on_each_atom": {"HSE06": 0.624, "DD-PBE0": 0.624, "r²SCAN": 0.655, "PBEsol": 0.655}, "spin_in_its_sphere_in_HSE06": {"s": -0.014, "p": 0.028, "d": 0.577, "f": 0.003}, "isotropic_a_MHz": {"HSE06": 49.2, "DD-PBE0": 49.4, "r²SCAN": 40.7, "PBEsol": 24.3}, "core's_part_of_a_in_HSE06_MHz": 6.45, "axial_b_MHz": {"HSE06": -1.71, "DD-PBE0": -1.72, "r²SCAN": -1.73, "PBEsol": -2.41}, "principal_values_in_HSE06_MHz": [51.3, 50.5, 45.7], "axis_of_b_in_HSE06": "-0.65 0.76 0.00"}, {"nucleus": "¹⁴N", "count": 1, "role": "the one with the most spin in HSE06", "place_Å": "0.31 2.01 -0.01", "neighbours": "2 Si at 1.76 Å and 1 Ag at 2.03 Å", "spin_on_each_atom": {"HSE06": 0.928, "DD-PBE0": 0.93, "r²SCAN": 0.86, "PBEsol": 0.749}, "spin_in_its_sphere_in_HSE06": {"s": 0.032, "p": 0.641}, "isotropic_a_MHz": {"HSE06": 14.9, "DD-PBE0": 14.7, "r²SCAN": 19.8, "PBEsol": 10.9}, "core's_part_of_a_in_HSE06_MHz": -12.0, "axial_b_MHz": {"HSE06": 7.09, "DD-PBE0": 7.16, "r²SCAN": 5.81, "PBEsol": 4.08}, "principal_values_in_HSE06_MHz": [29.1, 12.8, 2.76], "axis_of_b_in_HSE06": "0.00 0.00 1.00", "quadrupole_coupling_eQVzz/h_MHz": {"HSE06": 2.96, "DD-PBE0": 3.02, "r²SCAN": 1.92, "PBEsol": 0.78}, "η_in_HSE06": 0.25}, {"nucleus": "¹⁴N", "count": 1, "place_Å": "1.96 -0.60 0.00", "from_the_nearest_atom_with_the_most_spin_Å": 3.08, "neighbours": "2 Si at 1.71 Å and 1 Ag at 2.05 Å", "spin_on_each_atom": {"HSE06": 0.545, "DD-PBE0": 0.547, "r²SCAN": 0.495, "PBEsol": 0.445}, "spin_in_its_sphere_in_HSE06": {"s": 0.017, "p": 0.377}, "isotropic_a_MHz": {"HSE06": 6.79, "DD-PBE0": 6.65, "r²SCAN": 10.3, "PBEsol": 6.18}, "core's_part_of_a_in_HSE06_MHz": -7.03, "axial_b_MHz": {"HSE06": 6.1, "DD-PBE0": 6.15, "r²SCAN": 5.13, "PBEsol": 3.95}, "principal_values_in_HSE06_MHz": [19.0, 1.55, -0.17], "axis_of_b_in_HSE06": "0.95 0.33 0.00", "quadrupole_coupling_eQVzz/h_MHz": {"HSE06": 3.41, "DD-PBE0": 3.44, "r²SCAN": 2.65, "PBEsol": 2.01}, "η_in_HSE06": 0.71}, {"nucleus": "¹⁴N", "count": 2, "place_Å": "-0.84 -0.60 1.73", "from_the_nearest_atom_with_the_most_spin_Å": 3.35, "neighbours": "2 Si at 1.69 to 1.71 Å and 1 Ag at 2.02 Å", "spin_on_each_atom": {"HSE06": 0.567, "DD-PBE0": 0.571, "r²SCAN": 0.494, "PBEsol": 0.432}, "spin_in_its_sphere_in_HSE06": {"s": 0.016, "p": 0.392}, "isotropic_a_MHz": {"HSE06": 6.26, "DD-PBE0": 6.15, "r²SCAN": 8.49, "PBEsol": 3.85}, "core's_part_of_a_in_HSE06_MHz": -7.32, "axial_b_MHz": {"HSE06": 5.62, "DD-PBE0": 5.68, "r²SCAN": 4.05, "PBEsol": 2.43}, "principal_values_in_HSE06_MHz": [17.5, 2.36, -1.07], "axis_of_b_in_HSE06": "-0.14 0.84 -0.53", "quadrupole_coupling_eQVzz/h_MHz": {"HSE06": 3.08, "DD-PBE0": 3.13, "r²SCAN": 1.93, "PBEsol": 1.0}, "η_in_HSE06": 0.46}, {"nucleus": "²⁹Si", "count": 1, "place_Å": "1.99 2.54 0.00", "from_the_nearest_atom_with_the_most_spin_Å": 1.76, "neighbours": "4 N at 1.71 to 1.76 Å", "spin_on_each_atom": {"HSE06": 0.005, "DD-PBE0": 0.006, "r²SCAN": 0.004, "PBEsol": 0.011}, "spin_in_its_sphere_in_HSE06": {"s": -0.004, "p": -0.007, "d": 0.008}, "isotropic_a_MHz": {"HSE06": 7.68, "DD-PBE0": 7.67, "r²SCAN": 7.51, "PBEsol": 5.0}, "axial_b_MHz": {"HSE06": -0.23, "DD-PBE0": -0.23, "r²SCAN": -0.21, "PBEsol": -0.29}, "principal_values_in_HSE06_MHz": [7.93, 7.88, 7.23], "axis_of_b_in_HSE06": "0.99 0.11 0.00"}, {"nucleus": "²⁹Si", "count": 1, "place_Å": "-1.20 2.91 -0.01", "from_the_nearest_atom_with_the_most_spin_Å": 1.76, "neighbours": "4 N at 1.71 to 1.76 Å", "spin_on_each_atom": {"HSE06": 0.004, "DD-PBE0": 0.004, "r²SCAN": 0.002, "PBEsol": 0.01}, "spin_in_its_sphere_in_HSE06": {"s": -0.003, "p": -0.007, "d": 0.007}, "isotropic_a_MHz": {"HSE06": 7.38, "DD-PBE0": 7.39, "r²SCAN": 6.88, "PBEsol": 3.97}, "axial_b_MHz": {"HSE06": -0.2, "DD-PBE0": -0.2, "r²SCAN": -0.21, "PBEsol": -0.31}, "principal_values_in_HSE06_MHz": [7.77, 7.4, 6.97]}, {"nucleus": "²⁹Si", "count": 2, "place_Å": "0.09 0.04 2.99", "from_the_nearest_atom_with_the_most_spin_Å": 3.6, "neighbours": "4 N at 1.69 to 1.74 Å", "spin_on_each_atom": {"HSE06": 0.007, "DD-PBE0": 0.007, "r²SCAN": 0.006, "PBEsol": 0.012}, "spin_in_its_sphere_in_HSE06": {"s": -0.003, "p": -0.004, "d": 0.008}, "isotropic_a_MHz": {"HSE06": 5.69, "DD-PBE0": 5.69, "r²SCAN": 5.6, "PBEsol": 3.56}, "axial_b_MHz": {"HSE06": 0.24, "DD-PBE0": 0.24, "r²SCAN": 0.2, "PBEsol": 0.15}, "principal_values_in_HSE06_MHz": [6.18, 5.65, 5.25]}, {"nucleus": "²⁹Si", "count": 2, "place_Å": "2.57 -1.11 1.51", "from_the_nearest_atom_with_the_most_spin_Å": 4.14, "neighbours": "4 N at 1.71 to 1.74 Å", "spin_on_each_atom": {"HSE06": 0.003, "DD-PBE0": 0.003, "r²SCAN": 0.003, "PBEsol": 0.009}, "spin_in_its_sphere_in_HSE06": {"s": -0.002, "p": -0.004, "d": 0.007}, "isotropic_a_MHz": {"HSE06": 5.27, "DD-PBE0": 5.29, "r²SCAN": 4.81, "PBEsol": 3.05}, "axial_b_MHz": {"HSE06": -0.29, "DD-PBE0": -0.29, "r²SCAN": -0.25, "PBEsol": -0.27}, "principal_values_in_HSE06_MHz": [5.74, 5.39, 4.69], "axis_of_b_in_HSE06": "0.19 -0.35 0.92"}], "agreement_between_methods": {"about": "Each is against HSE06. The overlap is 1 − Σ|s − s′|/Σ(|s| + |s′|) over all atoms, and is 1 where their spins are the same. The counts and the mean are over the shells above that have a principal value of 5 MHz or more in HSE06, and the mean is of the changes' sizes, in the principal value whose axis lies nearest to that of HSE06's largest. DD-PBE0 has nearly HSE06's share of exact exchange in this host, so their agreement is little test.", "DD-PBE0": {"overlap_of_the_atoms'_spins": 1.0, "shells_with_the_same_sign_of_a": "8 of 8", "same_strongest_shell": true, "mean_change_in_the_largest_principal_value_percent": 0}, "r²SCAN": {"overlap_of_the_atoms'_spins": 0.93, "shells_with_the_same_sign_of_a": "8 of 8", "same_strongest_shell": true, "mean_change_in_the_largest_principal_value_percent": 7}, "PBEsol": {"overlap_of_the_atoms'_spins": 0.86, "shells_with_the_same_sign_of_a": "8 of 8", "same_strongest_shell": true, "mean_change_in_the_largest_principal_value_percent": 39}}, "host_crystal": {"space_group": "P6_3/m", "primitive_cell_Å": ["0.0000 0.0000 -2.9061", "3.8027 -6.5865 0.0000", "-7.6055 0.0000 0.0000"], "supercell_matrix": [[0, 2, 1], [0, 1, -1], [-4, -1, 0]], "nearest_image_Å": 13.2}, "run_times": ["a rough start in PBEsol or PBEsol+U, an HSE06 relaxation, and the couplings in HSE06 and then in the three other methods, in VASP (168 atoms): 8,069 s on 16 vCPUs (AMD EPYC).", "a rough start in PBEsol or PBEsol+U and an HSE06 relaxation of the other state, in VASP (168 atoms): 1,785 s on 16 vCPUs (Intel Xeon)."]}